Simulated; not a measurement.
{"series": "The residual resistivity of ZrN (rock salt) with Ti on sites of Zr", "what_changes": "their number", "about": "These values are gathered from the members' own records, and the series may have further members that aren't given here. A pair of members is compared in the methods that have both. The methods disagree on it if two put it in opposite orders, each by more than any stated margin, and it's otherwise too close to tell if one is within that margin. Signs are counted likewise. A percentage is null where the mean size is within the margin. Agreement between methods doesn't show that they're right.", "quantities": [{"quantity": "the residual resistivity, in µΩ·cm", "methods_and_checks": ["The Kubo–Greenwood formula on plane-wave DFT in VASP, with our own extrapolation from an added scattering rate η to none, in three random supercells of about 200 sites, with their atoms at rest after relaxations by a learned potential and then PBEsol. The cells' scatter leaves a value unsure by several per cent or more, in all the methods alike, so close members' order is unsure. We didn't calculate whether a crystal would hold so much disorder. We compared about 680 of our results with about 3 defects for each 100 sites, in PBEsol, with the dilute limit by another method and program, which they needn't match exactly. In hosts with ample carriers, about 530 defects with no spin gave a median of 0.99 times that limit, with four fifths between 0.78 and 1.22 times, and all between 0.3 and 2.5. Another 70 weak scatterers, whose limit is under 5 µΩ·cm, gave 0.8 to 2.3 times, and 34 that were run with spin 0.2 to 1.9. In semimetals and other hosts with few carriers, 46 gave 0.1 to 3.3 times. That leaves out the cases that we call unresolved and ten whose guests lay in another place, and no larger amount was compared. The functionals share these errors, so their spread is no bound on them. This method narrowly passed its lab check on crystals. r²SCAN (or PBEsol, for three with moments) was off by a factor of 1.32 on average, where our limit for passing is 1.35, against the measured residual resistivities of 21 crystals with 2 to 26% of vacancies or solutes. It gave 0.6 to 1.3 times the measured value, but 3.5 times for one nitride whose perfect crystal is unstable. It put in the right order all ten pairs that differ only in amount, and whose measured values differ by over 20%. None had interstitials or exchanged atoms, and none was of NiAl, TiN, Ru, Mo, Rh or Ir."], "members": [{"member": "2.9 for each 100 of all its sites, which is 6% of its Zr sites", "r²SCAN": 1.3, "PBEsol": 1.2, "LDA": 1.3}, {"member": "12.0 for each 100 of all its sites, which is 24% of its Zr sites", "r²SCAN": 4.9, "PBEsol": 4.6, "LDA": 4.7}], "agreement": {"margin": 2.0, "all methods": {"on_each_member's_sign": {"agree": 1, "disagree": 0, "too_close_to_tell": 1}, "on_each_pair's_order": {"agree": 1, "disagree": 0}}, "PBEsol against r²SCAN": {"on_each_member's_sign": {"agree": 1, "disagree": 0, "too_close_to_tell": 1}, "on_each_pair's_order": {"agree": 1, "disagree": 0}, "mean_difference": -0.2, "mean_absolute_difference_as_percent_of_the_mean_size": 6.5, "mean_absolute_difference_in_changes_between_members_as_percent_of_their_mean_size": 5.6}, "LDA against r²SCAN": {"on_each_member's_sign": {"agree": 1, "disagree": 0, "too_close_to_tell": 1}, "on_each_pair's_order": {"agree": 1, "disagree": 0}, "mean_difference": -0.1, "mean_absolute_difference_as_percent_of_the_mean_size": 3.2, "mean_absolute_difference_in_changes_between_members_as_percent_of_their_mean_size": 5.6}}}]}